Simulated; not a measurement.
{"formula": "NaPu2Cl8", "space_group": "C2/m", "property": "band gap", "method": {"name": "HSE06, without phonons or spin–orbit coupling", "program": "dft", "known_error": "We have no test on such magnets, and in our tests on four magnetic dioxides of actinides HSE06 missed the measured gap by 0.3 eV on average."}, "notes": ["Whether the gap is direct is judged in the zone of the magnetic cell, which is twice as large as the crystal's primitive cell and folds its bands.", "HSE06 with spin–orbit coupling isn't set up here for magnets.", "Spin–orbit coupling, which is left out, splits a partly filled f shell, and may change this gap markedly.", "The remaining notes are on the crystal's structure and ground state.", "A partly filled 5f shell has several states in r²SCAN, and a calculation can end in one that is up to 0.1 eV per atom above the lowest, with another gap and another ranking of the magnetic orders.", "r²SCAN+rVV10 can give a metal moments that are too large, or that the real one lacks, and can choose the wrong order."], "caution": "The crystal's structure or ground state is in some doubt; see the notes after the results.", "values": {"band_gap_eV": 0.33, "gap_type": "indirect, but nearly direct", "least_direct_gap_eV": 0.35, "band_gap_with_spin_orbit_eV": null}, "structure": {"cell": {"a": 11.141, "b": 8.478, "c": 6.726, "beta": 102.21}, "sites": [["Na", "2a", 0, 0, 0], ["Pu", "4i", 0.3145, 0, 0.549], ["Cl", "4i", 0.1935, 0, 0.8322], ["Cl", "4i", 0.4402, 0, 0.2489], ["Cl", "8j", 0.1347, 0.1906, 0.3237]], "relaxed_in": "r²SCAN+rVV10", "starting_structure": "a calculated one from the Alexandria database"}, "ground_state": {"method": "r²SCAN+rVV10", "program": "dft", "energy_above_hull_meV_per_atom": 31, "band_gap_eV": 0.0, "band_gap_with_spin_orbit_eV": 0.0, "magnetic_order": "antiferromagnetic"}, "notes_on_the_results": {"notes": ["The remaining notes are on the crystal's structure and ground state.", "The ground state's moments on plutonium are the spins alone, without the orbital moments that spin–orbit coupling brings. The real moments on plutonium, and their order, may be quite different, or they may vanish.", "The ground state's Fermi level lies less than 0.1 eV above a gap of about 0.9 eV, with 2 electrons between them for every 22 atoms, and less than 0.1 eV below a gap of about 0.3 eV, with 2 holes between them for every 22 atoms. r²SCAN puts the filled 5f levels of plutonium too high and the empty ones too low, which can close a gap. Such salts are usually insulators, so the real crystal may well have a gap."]}, "run_times": {"this_property": ["HSE06 single point with band energies, 3 runs (22 atoms, 30 k-points, spin-polarised): from 10 min (bands at 5 k-points) to 21 min (bands at 7 k-points) on 32 vCPUs (Intel Xeon), summing to 47 min.", "PBEsol+U single point, 2 runs (22 atoms, 4 k-points, spin-polarised): 35 to 52 s each on 4 vCPUs (Intel Xeon).", "PBEsol+U search for the lowest filling of the orbitals (22 atoms, 4 k-points, spin-polarised, light settings): 6.4 min on 4 vCPUs (Intel Xeon).", "Together these used 26 vCPU-hours."]}}